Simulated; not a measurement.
{"formula": "CsPuF5", "space_group": "C2/c", "property": "orbital make-up of the electronic states", "method": {"name": "r²SCAN+U (U = 1 eV on Pu), with Löwdin's projections of the states", "program": "dft", "known_error": "We haven't tested it with a U on an f shell, and without a U another choice of orbitals often changes a share by 10 to 60% of itself, and typically moves a centre by 0.1 eV, or by 0.3 for an early metal's d and 0.7 for a metal's p."}, "notes": ["The DFT code projects the states on free atoms' orbitals, made orthogonal by Löwdin's method, and our own script averages over energy, so counts and shares are approximate.", "A shell's centre is the mean energy of the middle 80% of its filled states, over all its element's atoms, and its marks are the means around their 10% and 90% points. Its count includes its share of the bonds, so a formally empty shell has one too.", "What a shell has below the lowest energy that is counted, as in the 2s bands of N, O and F, is left out, so its count can be short.", "Energies are from the valence-band top, and states are counted down to −12 eV, or −17 for Cs 5p. A shell may have gaps between its marks, so its centre is a mean and needn't be a level. Weight in a distant band can pull a mark far out, and the centre too.", "The U lowers the filled states of the shell that it acts on and raises the empty ones, so these figures depend on its size.", "In reality the 5f states of Pu are much changed by spin–orbit coupling and by correlation, which are left out, so their figures are only a rough guide.", "The shares of the highest filled and the lowest empty state are means over any states that are degenerate with them. Those within 0.3 eV can differ, since a flatter band nearby can outweigh that state.", "The rest of the states lies in shells that aren't named, such as most elements' outer s, or in no orbital, as between the atoms. Most metals' empty p shells aren't projected on, so their neighbours' counts and shares take in part of that weight.", "The empty d shell of Cs isn't projected on, so the other atoms' shares take in part of that weight.", "The d shell of Pu is wide enough to take in part of the neighbours' states, so its weight in the filled states can be too high.", "These states are calculated without spin–orbit coupling, which would split Cs 5p.", "The remaining notes are on the crystal's structure and ground state.", "With spin–orbit coupling a gap in r²SCAN+U is usually too narrow, so it needn't be nearer the real one than the gap without.", "r²SCAN+U can choose the wrong magnetic order, or give one to a crystal that really has none."], "caution": "The crystal's structure or ground state is in some doubt; see the notes after the results.", "structure": {"cell": {"a": 11.437, "b": 8.252, "c": 9.014, "beta": 118.83}, "sites": [["Cs", "4e", 0, 0.4721, 0.25], ["Pu", "4a", 0, 0, 0], ["F", "4e", 0, 0.0472, 0.25], ["F", "8f", 0.0093, 0.2567, 0.9808], ["F", "8f", 0.2087, 0.0239, 0.6187]], "relaxed_in": "r²SCAN+U (U = 1 eV on Pu)", "starting_structure": "a calculated one from the Alexandria database"}, "values": {"filled_shells": {"Cs 5p": {"electrons_per_atom": 6.0, "centre_eV": -5.81, "lower_mark_eV": -6.0, "upper_mark_eV": -4.5}, "Pu 6d": {"electrons_per_atom": 1.1, "centre_eV": -3.72, "lower_mark_eV": -4.9, "upper_mark_eV": -2.8}, "Pu 5f": {"electrons_per_atom": 4.6, "centre_eV": -1.22, "lower_mark_eV": -3.4, "upper_mark_eV": -0.1}, "F 2p": {"electrons_per_atom": 5.5, "centre_eV": -3.08, "lower_mark_eV": -4.3, "upper_mark_eV": -2.1}}, "shares_within_0.3_eV_of_the_valence_band_top_percent": {"Pu 5f": 77, "F 2p": 20, "the rest": 2}, "shares_within_0.3_eV_of_the_conduction_band_bottom_percent": {"Pu 5f": 94, "F 2p": 4, "the rest": 2}, "shares_of_the_highest_filled_state_percent": {"Pu 5f": 76, "F 2p": 21, "the rest": 3}, "shares_of_the_lowest_empty_state_percent": {"Pu 5f": 96, "F 2p": 2, "the rest": 2}, "other_spins_edge_below_the_valence_band_top_eV": 1.93, "other_spins_edge_above_the_conduction_band_bottom_eV": 0.99, "top_and_bottom_have_opposite_spins": false}, "ground_state": {"method": "r²SCAN+U", "program": "dft", "energy_above_hull_meV_per_atom": 84, "magnetic_order": "ferromagnetic", "kind_of_order_is_decided_in_this_method": false}, "notes_on_the_results": {"notes": ["The highest energy at which Cs 5p holds most of the states is −5.60 eV, and the next band begins 0.10 eV above that.", "The remaining notes are on the crystal's structure and ground state.", "The ground state's moments on plutonium are the spins alone, without the orbital moments that spin–orbit coupling brings. The real moments on plutonium, and their order, may be quite different, or they may vanish.", "The magnetic order is undecided, since the lowest states are too close to rank with confidence.", "The electrons with a U may settle in several states, and this is the lowest that a search found in this cell."]}, "run_times": {"this_property": ["r²SCAN+U single point with density of states (14 atoms, 4×4×4 k-mesh, 567-point k-mesh for the density of states, spin-polarised): 1.9 min on 16 vCPUs (Intel Xeon)."]}}